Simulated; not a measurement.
{"formula": "Y3Pd20P6", "space_group": "Fm-3m", "property": "relaxed structure and formation energy", "method": {"name": "r²SCAN", "program": "dft", "known_error": "On compounds other than oxides and halides in our tests, it missed measured formation enthalpies by 0.06 eV per atom and volumes by 1.6% on average. Its competing phases and elements may have used any of our builds. Put on one zero, their energies agreed within 0.13 meV per atom in nine of ten, but about one magnetic run in fifty ended in another state."}, "notes": ["A learned potential took the relaxation's first steps, and DFT finished it. No distortion of lower symmetry was looked for, except any that an order of spins or orbitals brings, so the crystal may be unstable against one.", "The hull is built from a list of measured and predicted phases of these elements, in the same method. Most of those were relaxed by a learned potential and then loosely by DFT, which in a few left the potential's cell as it was.", "In our tests the cohesive energies of 22 transition metals missed by 0.4 eV per atom on average, and a compound carries its elements' errors in proportion.", "The states at the Fermi level are averaged over about 0.1 eV.", "A label such as Y1 counts that element's sites, in the structure's order.", "The formation energy is relative to hcp Y (ferromagnetic in r²SCAN, unlike the real metal; the moments lower that metal by about 40 meV per Y atom), fcc Pd (ferromagnetic in r²SCAN, unlike the real metal; the moments lower that metal by about 10 meV per Pd atom) and black P (measured enthalpies usually start from red P or else from white P, which lies higher).", "Our list of phases has no other structure of this formula, so none was compared."], "values": {"formation_energy_eV_per_atom": -0.766, "energy_above_hull_meV_per_atom": 0, "cohesive_energy_eV_per_atom": 4.72, "band_gap_eV": 0.0, "states_at_fermi_level_per_eV_per_atom": 0.43, "unenhanced_sommerfeld_coefficient_mJ_per_K2_per_mol_of_atoms": 1.01, "density_g_per_cm3": 9.47, "volume_Å3_per_atom": 15.6, "magnetic_order": "none", "dimensions_of_bonding": 3, "is_polar": false, "nearest_neighbours_Å": {"Pd–P": 2.37, "Y–Pd": 2.84}, "neighbours": {"Y1": "12 Pd at 2.98 Å and 6 P at 3.20 Å [YP₆ octahedron]", "Y2": "16 Pd (4 at 2.84 and 12 at 3.32 Å)", "Pd1": "3 P at 2.48 Å, 9 Pd (3 at 2.81 and 6 at 3.02 Å) and 1 Y at 2.84 Å", "Pd2": "2 P at 2.37 Å (145° apart), 9 Pd (1 at 2.66, 4 at 2.98 and 4 at 3.02 Å) and 3 Y (1 at 2.98 and 2 at 3.32 Å)", "P": "8 Pd (4 at 2.37 and 4 at 2.48 Å) and 1 Y at 3.20 Å"}, "lowest_mixture_of_other_formulas": [{"formula": "Y2Pd21P6", "space_group": "Fm-3m", "share_of_atoms": 0.675, "formation_energy_eV_per_atom": -0.681, "structure_is_from": "Alexandria"}, {"formula": "YPd4P2", "space_group": "Pnma", "share_of_atoms": 0.212, "formation_energy_eV_per_atom": -0.917, "structure_is_by_analogy": true}, {"formula": "Y4Pd12P", "space_group": "Im-3m", "share_of_atoms": 0.113, "formation_energy_eV_per_atom": -0.929, "structure_is_from": "Alexandria"}], "energy_above_that_mixture_meV_per_atom": -7}, "structure": {"cell": {"a": 12.187}, "sites": [["Y", "4a", 0, 0, 0], ["Y", "8c", 0.25, 0.25, 0.25], ["Pd", "32f", 0.3846, 0.3846, 0.3846], ["Pd", "48h", 0, 0.1729, 0.1729], ["P", "24e", 0.2627, 0, 0]], "relaxed_in": "r²SCAN", "before_relaxation": {"source": "a calculated one from the Materials Cloud three-dimensional crystals database, as copied in the data set Massive Atomic Diversity", "space_group": "Fm-3m", "cell": {"a": 12.08}, "sites": [["Y", "4a", 0, 0, 0], ["Y", "8c", 0.25, 0.25, 0.25], ["Pd", "32f", 0.3847, 0.3847, 0.3847], ["Pd", "48h", 0, 0.173, 0.173], ["P", "24e", 0.2628, 0, 0]]}}, "notes_on_the_results": {"notes": ["Through its 6 P, Y1 shares edges with 12 Pd, and corners with 24 Pd. Through its 3 P, Pd1 shares edges with 3 Pd, and corners with 3 Y and 15 Pd (Pd–P–Pd 77 to 141°). Through its 2 P, Pd2 shares an edge with 1 Y, and corners with 14 Pd (Pd–P–Pd 77 to 141°).", "The relaxed crystal is itself among the listed phases, one built by analogy with a form of Tb₃Pd₂₀P₆.", "No lower state came from starting with parallel spins."]}, "run_times": {"relaxation_and_ground_state": ["The learned potential PET-MAD, first guess at the structure, which DFT may not use (29 atoms): 13 s on 4 vCPUs (AMD EPYC).", "r²SCAN single point, 4 runs (29 atoms): from 22 s (3×3×3 k-mesh, spin-polarised) to 56 s (4×4×4 k-mesh, spin-polarised, light settings) on 4 vCPUs (AMD EPYC), summing to 2.5 min.", "r²SCAN single point (29 atoms, 6×6×6 k-mesh): 11 s on 16 vCPUs (AMD EPYC).", "r²SCAN relaxation (29 atoms, 5×5×5 k-mesh, 6 steps): 15 s on 16 vCPUs (AMD EPYC).", "r²SCAN single point with band energies (29 atoms, 5×5×5 k-mesh, bands at 29 k-points): 15 s on 16 vCPUs (AMD EPYC).", "Together these used 22 vCPU-minutes."]}}